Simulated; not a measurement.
{"formula": "Na2SiO3", "space_group": "Cmc2_1", "property": "elastic stiffness", "method": {"name": "r²SCAN, from the stresses under strains of about 1% with the atoms relaxed, at 0 K", "program": "dft", "known_error": "In our tests of r²SCAN on semiconductors and insulators without moments, the bulk modulus was typically 6% from the measured one (167 crystals), and the shear modulus 4%, mostly too high (57)."}, "notes": ["The constants are the independent ones, in Voigt's notation, with x along a and y in the plane of a and b.", "The first three moduli are a polycrystal's, as Hill's means of Reuss's and Voigt's bounds, and they give the sound speeds and the Debye temperature. The hydrostatic bulk modulus is a single crystal's, in the limit of zero pressure. The minimum conductivity is Cahill's estimate of what vibrations alone would carry in the same solid fully disordered, at high temperature, and isn't the crystal's.", "An elastically stable crystal can still have unstable vibrations.", "The remaining notes are on the crystal's structure and ground state.", "The gap in r²SCAN is typically 20 to 30% too narrow, by our tests."], "values": {"bulk_modulus_GPa": 68.8, "shear_modulus_GPa": 37.5, "young_modulus_GPa": 95.2, "poisson_ratio": 0.27, "elastically_stable": true, "elastic_constants_GPa": {"C11": 131, "C12": 52.1, "C13": 32.8, "C22": 112, "C23": 39.9, "C33": 127, "C44": 57.7, "C55": 39.7, "C66": 20.3}, "density_g_per_cm3": 2.65, "hydrostatic_bulk_modulus_GPa": 68.7, "bulk_modulus_bounds_GPa": [68.7, 68.9], "shear_modulus_bounds_GPa": [35.1, 39.9], "universal_anisotropy_index": 0.68, "bulk_over_shear_modulus": 1.83, "young_moduli_along_x_y_z_GPa": [105, 85.7, 111], "linear_compressibilities_along_x_y_z_per_TPa": [4.35, 5.05, 5.15], "longitudinal_sound_speed_km_per_s": 6.69, "transverse_sound_speed_km_per_s": 3.76, "mean_sound_speed_km_per_s": 4.19, "debye_temperature_K": 534, "minimum_lattice_thermal_conductivity_W_per_m_K": 1.5}, "measured": ["Measured: density 2.614 g/cm³.", "Measured: density 2.61 g/cm³ (orthorhombic, 293 K)."], "structure": {"cell": {"a": 10.514, "b": 6.064, "c": 4.795}, "sites": [["Na", "8b", 0.1654, 0.1616, 0], ["Si", "4a", 0, 0.3418, 0.4611], ["O", "4a", 0, 0.4138, 0.1223], ["O", "8b", 0.1299, 0.2116, 0.5179]], "relaxed_in": "r²SCAN", "starting_structure": "a measured one from the Crystallography Open Database"}, "ground_state": {"method": "r²SCAN", "program": "dft", "energy_above_hull_meV_per_atom": 0, "magnetic_order": "none"}, "run_times": {"this_property": ["r²SCAN relaxation in a fixed cell for the elastic constants, 7 runs (12 atoms, 120 k-points): from 20 s to 2.0 min (both of those: 5 steps) on 4 vCPUs, summing to 6.3 min."]}}